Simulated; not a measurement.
{"formula": "La3Al11", "space_group": "Immm", "property": "surface energy and work function", "of": {"face": "(1 2 3)", "termination": "2 Al, with Al at 0.34 Å beneath it as cut"}, "method": {"name": "r²SCAN on a slab", "program": "dft", "known_error": "In our r²SCAN tests, work functions were 0.2 eV too low on average and up to 0.7 (37 faces of 16 crystals), and five elements' mean surface energies within 21% of measurement; compounds' are untested."}, "notes": ["The surface stress is rough: in our test on one face of a metal, it went from 0.8 to 1.9 N/m with the mesh and the thickness.", "The cut breaks 23.5 La–Al (3.24 to 3.69 Å) and 14.4 Al–Al (2.66 to 3.11 Å) bonds per nm², for the two new faces together.", "The slab is bare and stoichiometric. A learned potential (PET-OMat) chose its cut and starting positions, from which r²SCAN relaxed it. A reconstruction may have been missed, and no other thickness was tried."], "structure": {"cell": {"a": 4.435, "b": 10.064, "c": 13.168}, "sites": [["La", "2a", 0, 0, 0], ["La", "4i", 0, 0, 0.3166], ["Al", "2d", 0.5, 0, 0.5], ["Al", "4h", 0, 0.2165, 0.5], ["Al", "8l", 0, 0.2742, 0.1358], ["Al", "8l", 0, 0.3663, 0.3337]], "relaxed_in": "r²SCAN", "starting_structure": "a calculated one from the Materials Project", "slab": {"atoms": 56, "thickness_A": 10.6, "surface_cell": {"a": 8.58, "b": 13.41, "gamma": 105.6}}}, "values": {"surface_energy_J_per_m2": 0.96, "work_function_eV": 3.83, "tensile_surface_stress_averaged_over_directions_N_per_m": 0.5, "outer_atoms_move_out_from_slab_middle_A": {"Al": 0.01}}, "ground_state": {"method": "r²SCAN", "program": "dft", "energy_above_hull_meV_per_atom": 0, "magnetic_order": "none"}, "notes_on_the_results": {"notes": ["Relaxing forms new Al–Al bonds of 2.84 Å in place of severed ones."]}, "run_times": {"this_property": ["The learned potential PET-OMat, first guess at the structure, which DFT may not use (14 atoms): 11 s on 4 vCPUs (AMD EPYC).", "The learned potential PET-OMat, screening and relaxations of candidate slabs, 3 runs (at most 112 atoms): from 29 s (1 face) to 3.7 min (14 faces) on 16 vCPUs, summing to 5.1 min.", "r²SCAN relaxation in a fixed cell, 4 runs (cell with vacuum, 5 steps): from 51 s (28 atoms, 45 k-points) to 69 s (56 atoms, 25 k-points) on 16 vCPUs (AMD EPYC), summing to 3.9 min.", "r²SCAN single point, 8 runs: from 17 s (14 atoms, 900 k-points) to 69 s (56 atoms, 49 k-points, cell with vacuum) on 16 vCPUs (AMD EPYC), summing to 6.5 min.", "Together these used 4.2 vCPU-hours.", "These runs were for 4 cuts of its faces together."]}}